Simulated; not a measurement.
{"formula": "Bi2TeO6", "space_group": "P2_1/c", "property": "point defect", "of": {"defect": "C on O's site", "site": ["O", "4e", 0.3117, 0.1455, 0.0067]}, "method": {"name": "HSE06 supercell at one k-point, with the atoms held where r²SCAN left them after a search in PBEsol, and corrected for its size", "program": "VASP 6.6.1, with our DFT code for the band gap and the permittivities, and pydefect 0.10.1 for the correction"}, "notes": ["In such a compound of Bi, HSE06's gap may be too wide as well as too narrow, and the levels' depths err with it.", "The remaining notes are on the crystal's structure and ground state.", "With spin–orbit coupling a gap in r²SCAN is usually too narrow, so it needn't be nearer the real one than the gap without."], "caution": "Some of these results are doubtful; see the notes after them.", "structure": {"cell": {"a": 5.453, "b": 6.813, "c": 9.426, "beta": 123.48}, "sites": [["Bi", "4e", 0.2901, 0.1055, 0.7693], ["Te", "2a", 0, 0, 0], ["O", "4e", 0.1354, 0.0913, 0.2248], ["O", "4e", 0.2648, 0.7799, 0.0977], ["O", "4e", 0.3117, 0.1455, 0.0067]], "relaxed_in": "r²SCAN", "starting_structure": "a calculated one from the Open Quantum Materials Database"}, "values": {"host_band_gap_eV": 4.92, "stable_charges": null, "transition_levels": [{"charges": "+4/+3", "above_valence_band_eV": 2.7, "below_conduction_band_eV": 2.22}, {"charges": "+3/+1", "above_valence_band_eV": null, "below_conduction_band_eV": null}, {"charges": "+1/-2", "above_valence_band_eV": 3.16, "below_conduction_band_eV": 1.76}]}, "ground_state": {"method": "r²SCAN", "program": "our DFT code", "energy_above_hull_meV_per_atom": 27, "magnetic_order": "none"}, "notes_on_the_results": {"notes": ["Charges from +4 to −2 were calculated, in a supercell of 72 atoms whose images lie 10.9 Å apart. There, at one mean-value k-point, away from Γ, VASP relaxed 26 defect structures with PBEsol, and then, with r²SCAN, the best at each charge that the defect held. A relaxation stops, often at its first step in the second functional, once it is predicted to gain under 4 meV more in the first or 8 meV in the second, and that gain is counted. One that runs out of steps may have up to 50 meV left. The size correction (after Kumagai and Oba) uses a static permittivity of 11.3 to 17.4 by axis. Of three sites it is on the one that is lowest at a charge of −2, by 0.65 and 0.78 eV in PBEsol. Its other charges were started only there, and on another site its levels may differ.", "VASP then ran HSE06 on seven of the defect's structures and on the perfect cell, with the atoms held. Those are the states that were stable in r²SCAN or might become so, and the hybrid hasn't tested any other charge. The valence-band top is the perfect cell's highest level, moved by r²SCAN's step from its k-point to the true top, and the gap of 4.9 eV is HSE06's by our DFT code. These values leave out spin–orbit coupling, which narrows the ground state's gap by 0.40 eV.", "The study in r²SCAN has these doubts. The closed shell at a charge of +2 came out unstable beside a stable open one, from whose structure it wasn't started. So a lower form or spin of it may have been missed, and its energy and levels aren't settled. That charge may be the lowest in mid-gap, so the energy there isn't settled. The hybrid ran only on its structures, so a level beside a charge of +2 isn't settled here either.", "As the Fermi level rises through the gap, the defect's charge seems to go from +4 to +3, then +1, then −2. (+4/+3) lies 2.70 eV above the valence-band top and 2.22 eV below the conduction-band bottom. (+3/+1) isn't settled, and came out 3.13 eV above the valence-band top and 1.78 eV below the conduction-band bottom. It takes more than one electron at once (negative U), and there the charge +2 lies 0.30 eV higher. (+1/−2) lies 3.16 eV above the valence-band top and 1.76 eV below the conduction-band bottom. It takes more than one electron at once (negative U), and there the charge 0 lies 0.92 eV higher and −1 lies 0.68 eV higher.", "Counting from the valence-band top, the study from r²SCAN's energies, in the same gap, has (+4/+3) at 2.65 eV; (+3/+1) at 2.97 eV; (+1/−2) at 3.08 eV. Not all of that study's levels are settled.", "At a charge of −2, it has 1 Te at 2.05 Å and 3 Bi at 2.26 to 2.41 Å, where O had 1 Te at 1.94 Å and 1 Bi at 2.19 Å, and lies 0.3 Å off the site. At a charge of +1, with one unpaired electron and 77% of the atoms' spin on one Bi, it has 2 O at 1.21 to 1.37 Å, where O had 1 Te at 1.94 Å and 1 Bi at 2.19 Å (of which 1 Bi is now 2.41 Å away and 1 Te is now 3.15 Å away), and lies 2.5 Å off the site, and one O atom has moved 1.3 Å off its site. At a charge of +3, with one unpaired electron and 84% of the atoms' spin on one Te and four O, it has 3 O at 1.27 to 1.31 Å, where O had 1 Te at 1.94 Å and 1 Bi at 2.19 Å (of which 1 Bi is now 3.27 Å away and 1 Te is now 3.02 Å away), and lies 2.5 Å off the site, and 2 O atoms have moved 1.1 to 1.3 Å off their sites. At a charge of +4, it has 3 O at 1.27 to 1.33 Å, where O had 1 Te at 1.94 Å and 1 Bi at 2.19 Å (of which 1 Bi is now 3.07 Å away and 1 Te is now 3.11 Å away), and lies 2.2 Å off the site, and 2 O atoms have moved 1.2 to 1.6 Å off their sites.", "At a charge of +1, HSE06 leaves a force of 1.4 eV/Å, net of any in the perfect cell, on an atom, so that state might gain up to some tenths of an eV by relaxing.", "No charge more positive than +4 was calculated, though it may reach one, so a level may be missing. At a charge of +1, +3 and +4 it has moved so far that it is really an interstitial beside a vacancy. Only the nearest neighbours are listed, so longer bonds may be left out.", "The remaining notes are on the crystal's structure and ground state.", "The crystal's relaxation moved far from the starting structure.", "The crystal lies 27 meV per atom above another structure of this formula, one from our own calculations in space group P2_1/c too but with its atoms arranged differently.", "Another structure of this formula, one from the Materials Project in space group Cmce, lies 19 meV per atom below the crystal.", "Without spin–orbit coupling, a wide gap in r²SCAN of an oxide of Bi is typically within about 10% of the measured edge of absorption."], "on_the_method": {"known_error": "Only two deep acceptors' levels were checked, which were 0.06 and 0.13 eV deeper than measured."}}, "run_times": {"this_property": ["Our DFT code, r²SCAN single point (18 atoms, 36 k-points): 10 s on 4 vCPUs (AMD EPYC).", "Our DFT code, HSE06 single point with band energies (18 atoms, 24 k-points, bands at 3 k-points): 87 s on 16 vCPUs (AMD EPYC).", "Our DFT code, r²SCAN single point with band energies (18 atoms, 72 k-points, bands at 4 k-points): 21 s on 4 vCPUs (AMD EPYC).", "Our DFT code, r²SCAN DFPT Γ-point phonons, permittivity and Born charges with their ground state (18 atoms, 36 k-points, further k-points of its own for the field's response): 46 s on 16 vCPUs (AMD EPYC).", "pydefect, finite-size charge corrections, 35 runs: 2 to 4 s each on 4 vCPUs, summing to 78 s.", "Its runs, timed or not, include those on the perfect crystal, and the semilocal search for the defect's structures."]}}